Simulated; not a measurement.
{"formula": "CsTl2UBr6", "space_group": "P2_1/c", "property": "relaxed structure and formation energy", "method": {"name": "r²SCAN+U (U = 1 eV on uranium)", "program": "dft", "known_error": "On oxides and halides of Ce and uranium in our tests, it missed measured formation enthalpies by 0.04 eV per atom on average."}, "notes": ["A learned potential took the relaxation's first steps, and DFT finished it. No distortion of lower symmetry was looked for, except any that an order of spins or orbitals brings, so the crystal may be unstable against one.", "The values with spin–orbit coupling rest on a further run, with no atom moved and the spins started along c. All the others leave it out.", "The hull is built from a list of measured and predicted phases of these elements, in the same method. Most of those were relaxed by a learned potential and then loosely by DFT, which in a few left the potential's cell as it was.", "The energies of the metals with a U, and of O₂, F₂ and Cl₂, each have a shift that is fitted to measured formation enthalpies.", "A label such as Br1 counts that element's sites, in the structure's order.", "The formation energy is relative to bcc Cs, hcp Tl, uranium's fitted energy and solid Br₂.", "Our list of phases has no other structure of this formula, so none was compared.", "The moments on uranium are the spins alone, without the orbital moment, which opposes the spin and is usually as large or larger. The real moments on uranium, and their order, may be quite different, or they may vanish.", "Uranium has no stable isotope, so this crystal is radioactive.", "The formation energy isn't corrected for spin–orbit coupling.", "In our tests on UO₂, CeO₂ and CeF₃, the gap in r²SCAN+U was about 1 to 3 eV too narrow (against the measured gaps in Chen and Kaltsoyannis, J. Phys. Chem. C 126, 11426, 2022; Lukens et al., Chemical Science, 2023; and Itoh et al., Journal of Luminescence, 2009).", "With spin–orbit coupling a gap in r²SCAN+U is usually too narrow, so it needn't be nearer the real one than the gap without.", "r²SCAN+U can choose the wrong magnetic order, or give one to a crystal that really has none."], "caution": "Some of these results are doubtful; see the notes after them.", "values": {"formation_energy_eV_per_atom": -1.533, "energy_above_hull_meV_per_atom": 30, "band_gap_eV": 2.23, "gap_is_direct": false, "least_direct_gap_eV": 2.24, "density_g_per_cm3": 5.08, "volume_Å3_per_atom": 41.19, "magnetic_order": "ferromagnetic", "kind_of_order_is_decided_in_this_method": false, "net_moment_μB_per_formula_unit": 3.0, "band_gap_with_spin_orbit_eV": 1.61, "dimensions_of_bonding": 3, "is_polar": false, "nearest_neighbours_Å": {"U–Br": 2.92, "Tl–Br": 3.27, "Cs–Br": 3.49}, "neighbours": {"Cs": "6 Br (2 at 3.49, 2 at 3.63 and 2 at 3.76 Å)", "Tl": "6 Br at 3.27 to 3.51 Å", "U": "6 Br (2 at 2.92, 2 at 2.93 and 2 at 2.94 Å) [UBr₆ octahedron, angles 87 to 93°]", "Br1": "1 U at 2.92 Å, 2 Tl at 3.27 and 3.32 Å and 1 Cs at 3.49 Å", "Br2": "1 U at 2.94 Å, 2 Tl at 3.40 and 3.51 Å and 1 Cs at 3.76 Å", "Br3": "1 U at 2.93 Å, 2 Tl at 3.28 and 3.40 Å and 1 Cs at 3.63 Å"}, "lowest_mixture_of_other_formulas": [{"formula": "Tl2UBr5", "space_group": "Pnma", "share_of_atoms": 0.533, "formation_energy_eV_per_atom": -1.438, "structure_is_from": "Alexandria"}, {"formula": "Cs3UBr6", "space_group": "P2_1/c", "share_of_atoms": 0.333, "formation_energy_eV_per_atom": -2.001, "structure_is_by_analogy": true}, {"formula": "TlBr", "space_group": "Cmcm", "share_of_atoms": 0.133, "formation_energy_eV_per_atom": -0.975, "structure_is_from": "the Materials Project"}], "energy_above_that_mixture_meV_per_atom": 30}, "structure": {"cell": {"a": 7.853, "b": 9.182, "c": 13.383, "beta": 121.4}, "sites": [["Cs", "2a", 0, 0, 0], ["Tl", "4e", 0.1999, 0.0619, 0.7223], ["U", "2d", 0.5, 0, 0.5], ["Br", "4e", 0.1499, 0.1535, 0.4683], ["Br", "4e", 0.2346, 0.7495, 0.8836], ["Br", "4e", 0.4331, 0.1105, 0.2771]], "relaxed_in": "r²SCAN+U (U = 1 eV on uranium)", "before_relaxation": {"source": "a calculated one from the Alexandria database", "space_group": "P2_1/c", "cell": {"a": 7.985, "b": 9.166, "c": 13.829, "beta": 122.28}, "sites": [["Cs", "2a", 0, 0, 0], ["Tl", "4e", 0.2016, 0.057, 0.7157], ["U", "2d", 0.5, 0, 0.5], ["Br", "4e", 0.158, 0.1557, 0.4701], ["Br", "4e", 0.2353, 0.7488, 0.8877], ["Br", "4e", 0.4244, 0.1066, 0.2812]]}}, "notes_on_the_results": {"notes": ["Through its 6 Br, Tl shares edges with 1 Tl and 2 U, and corners with 4 Tl (Tl–Br–Tl 115 to 143°) and 2 U. Through its 6 Br, U shares edges with 4 Tl, and corners with 4 Tl. That count leaves out Cs.", "The magnetic order is undecided, since the lowest states are too close to rank with confidence. The spins lie 7.9 Å or more apart and hardly couple, so they would be paramagnetic at all but the lowest temperatures.", "Occupations of the f shells' natural orbitals, out of 1 for each spin, with U = 1 eV on uranium: U, majority 1.00 × 3, 0.04 × 3, 0.00 and minority 0.04 × 2, 0.03, 0.01 × 3, 0.00. These 5f orbitals are found without spin–orbit coupling, which would mix them, so the real states are combinations of them.", "The electrons with a U may settle in several states, and this is the lowest that a search found in this cell.", "The band gap is indirect, from Γ to a point near k = (0.4, 0, 0.13). Both edges of the gap belong to the majority spin. The least direct gap within one spin lies at Γ. Here k is in the reciprocal axes of the conventional cell."]}, "run_times": {"relaxation_and_ground_state": ["The learned potential PET-OMat, first guess at the structure, which DFT may not use (20 atoms): 11 s on 4 vCPUs (AMD EPYC).", "r²SCAN+U single point, 6 runs (20 atoms): from 26 s (8 k-points, spin-polarised, light settings) to 3.4 min (12 k-points, spin-polarised) on 4 vCPUs, summing to 7.0 min.", "r²SCAN+U single point, 8 runs (spin-polarised, light settings): from 10 s (20 atoms, 12 k-points) to 74 s (40 atoms, 8 k-points) on 16 vCPUs, summing to 4.8 min.", "r²SCAN+U search for the lowest filling of the orbitals, 2 runs (20 atoms, 4 k-points, spin-polarised, light settings): 32 to 92 s each on 4 vCPUs.", "r²SCAN+U relaxation, 3 runs (20 atoms, spin-polarised): from 2.0 min to 4.5 min (both of those: 54 k-points, 2 steps) on 16 vCPUs, summing to 10 min.", "r²SCAN+U single point with band energies, 4 runs (20 atoms, spin-polarised): from 44 s (54 k-points, bands at 10 k-points) to 2.8 min (54 k-points, bands at 56 k-points) on 16 vCPUs, summing to 6.0 min.", "r²SCAN+U+SOC single point with band energies (20 atoms, 12 k-points, bands at 16 k-points): 10 min on 16 vCPUs (Intel Xeon).", "r²SCAN+U+SOC single point with band energies (20 atoms, 12 k-points, with a search for the band edges over many further k-points): 59 min on 32 vCPUs (Intel Xeon).", "Together these used 41 vCPU-hours."]}}